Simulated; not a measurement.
{"formula": "BiSb3Te6", "space_group": "R-3m", "property": "point defect", "of": {"defect": "V on Sb's site"}, "method": {"name": "HSE06 supercell at one k-point, with the atoms held where r²SCAN+rVV10 left them after a search in PBEsol, and corrected for its size", "program": "VASP 6.6.1, with our DFT code for the band gap and the permittivities, and pydefect 0.10.1 for the correction", "known_error": "Twelve levels of V to Ni in five semiconductors, none an oxide or halide, lay 0.2 eV too near the valence band on average and up to 0.75."}, "notes": ["Where V has a partly filled d or f shell, its levels are less sure, since its structures and spins are r²SCAN's, and a hybrid too can misplace such a shell.", "Only the nearest neighbours are listed, so longer bonds may be left out.", "The remaining notes are on the crystal's structure and ground state.", "The ground state's band edges weren't searched for again with spin–orbit coupling, so its gap with that may be too wide. The ground state's two gaps alone don't show whether spin–orbit coupling has inverted the bands.", "Without spin–orbit coupling, the gap in r²SCAN+rVV10 of a compound of Pb, Bi or Po can be far wider than the real one, as it is in PbTe and Bi₂Te₃.", "With spin–orbit coupling a gap in r²SCAN+rVV10 is usually too narrow, unless the bands are inverted, so it needn't be nearer the real one than the gap without."], "caution": "Some of these results are doubtful; see the notes after them.", "structure": {"cell": {"a": 8.628, "c": 31.106}, "sites": [["Bi", "6c", 0, 0, 0.3984], ["Sb", "18h", 0.1659, 0.8341, 0.9363], ["Te", "3a", 0, 0, 0], ["Te", "6c", 0, 0, 0.2162], ["Te", "9e", 0.5, 0, 0], ["Te", "18h", 0.1621, 0.8379, 0.1192]], "relaxed_in": "r²SCAN+rVV10", "starting_structure": "an ordered model of a disordered alloy, made by putting other elements into a structure from the Materials Project or the Crystallography Open Database and relaxing it with the learned potential PET-OMat"}, "values": {"host_band_gap_eV": 0.52, "stable_charges": [0, -1], "further_charges_may_be_stable": true, "transition_levels": [{"charges": "0/-1", "above_valence_band_eV": null, "below_conduction_band_eV": null}]}, "ground_state": {"method": "r²SCAN+rVV10", "program": "our DFT code", "energy_above_hull_meV_per_atom": 0, "magnetic_order": "none"}, "notes_on_the_results": {"notes": ["Charges from +2 to −4 were calculated, in a supercell of 60 atoms whose images lie 11.5 Å apart. There, at one mean-value k-point, away from Γ, VASP relaxed 36 defect structures with PBEsol, and then, with r²SCAN+rVV10, the best at each charge that the defect held. A relaxation stops, often at its first step in the second functional, once it is predicted to gain under 4 meV more in the first or 8 meV in the second, and that gain is counted. One that runs out of steps may have up to 50 meV left. The size correction (after Kumagai and Oba) uses a static permittivity of 26 to 154 by axis, from our DFT code's perturbation theory with r²SCAN. That functional gives this crystal a direct gap of only 0.39 eV, so the permittivity is a rough one, from a coarse k-mesh that avoids the points of high symmetry.", "VASP then ran HSE06 on three of the defect's structures and on the perfect cell, with the atoms held. Those are the states that were stable in r²SCAN or might become so, and the hybrid hasn't tested any other charge. The valence-band top is the perfect cell's highest level, moved by r²SCAN's step from its k-point to the true top, and the gap of 0.5 eV is HSE06's by our DFT code. These values leave out spin–orbit coupling, which narrows the ground state's gap by 0.20 eV.", "As the Fermi level rises through the gap, the defect's charge goes from 0 to −1. (0/−1) isn't settled: at a charge of 0, a further hole may well be held like the one before it, but this method can't show by how much. It isn't known whether the defect can turn positive.", "Counting from the valence-band top, the study from r²SCAN+rVV10's energies, in the same gap, has (0/−1) at 0.00 eV.", "At a charge of −1, with three unpaired electrons and 89% of the atoms' spin on one V, it has 6 Te at 2.84 to 2.95 Å, where Sb had 6 Te at 3.00 to 3.19 Å.", "In HSE06 some of the charge is in a band at a charge of +1, so that state is left out.", "These further numbers aren't settled. By HSE06's own states, at +1, 0 and −1, (0/−1) lies 0.15 eV inside the valence band."]}, "run_times": {"this_property": ["Our DFT code, r²SCAN single point (20 atoms, 16 k-points): 11 s on 4 vCPUs (AMD EPYC).", "Our DFT code, r²SCAN single point (20 atoms, 108 k-points): 8 s on 16 vCPUs (AMD EPYC).", "Our DFT code, r²SCAN single point with band energies, 3 runs (20 atoms, 49 k-points): from 10 s (bands at 14 k-points) to 16 s (bands at 39 k-points) on 16 vCPUs (AMD EPYC), summing to 37 s.", "Our DFT code, r²SCAN single point with band energies (20 atoms, 36 k-points, bands at 4 k-points): 14 s on 4 vCPUs (AMD EPYC).", "Our DFT code, HSE06 single point with band energies (20 atoms, 25 k-points, bands at 5 k-points): 3.6 min on 32 vCPUs (AMD EPYC).", "Our DFT code, r²SCAN DFPT permittivity and Born charges with their ground state (20 atoms, 16 k-points): 5.5 min on 16 vCPUs (AMD EPYC).", "Our DFT code, r²SCAN DFPT Γ-point phonons with their ground state (20 atoms, 16 k-points): 32 min on 16 vCPUs (AMD EPYC).", "pydefect, finite-size charge corrections, 36 runs: 2 to 4 s each on 4 vCPUs, summing to 88 s.", "Its runs, timed or not, include those on the perfect crystal, and the semilocal search for the defect's structures."]}}